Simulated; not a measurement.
{"formula": "Sc2Cr4Si5", "space_group": "Ibam", "property": "orbital make-up of the electronic states", "method": {"name": "r²SCAN, with Löwdin's projections of the states", "program": "our DFT code", "known_error": "In our tests on 61 crystals, our DFT code and VASP agreed within 0.05 eV on a centre and 1 point on a share nine times in ten, but another choice of orbitals often changes a share by 10 to 60% of itself, and typically moves a centre by 0.1 eV, or by 0.3 for an early metal's d and 0.7 for a metal's p."}, "notes": ["Our DFT code projects the states on free atoms' orbitals, made orthogonal by Löwdin's method, and our own script averages over energy, so counts and shares are approximate.", "A shell's centre is the mean energy of the middle 80% of its filled states, over all its element's atoms, and its marks are the means around their 10% and 90% points. Its count includes its share of the bonds, so a formally empty shell has one too.", "Energies are from the Fermi level, and states are counted down to −17 eV. A shell may have gaps between its marks, so its centre is a mean and needn't be a level. Weight in a distant band can pull a mark far out, and the centre too.", "Densities of states are of both spins, and are converged to about 5%, except beside narrow peaks and in dips. Those at the Fermi level are averaged over about 0.1 eV, so beside a steep edge they take in its tail.", "The rest of the states lies in shells that aren't named, such as most elements' outer s, or in no orbital, as between the atoms. Most metals' empty p shells aren't projected on, so their neighbours' counts and shares take in part of that weight.", "The d shell of Sc is wide enough to take in part of the neighbours' states, so its weight in the filled states and at the Fermi level can be too high.", "The remaining notes are on the crystal's structure and ground state.", "r²SCAN puts the magnetic metals Cr, Fe and Co too low in energy beside many of their compounds, so one that has been made can seem unstable, most of all where that element is among its competing phases.", "r²SCAN can give a metal moments that are too large, or that the real one lacks, and can choose the wrong order."], "caution": "The crystal's structure or ground state is in some doubt; see the notes after the results.", "values": {"filled_shells": {"Sc 3d": {"electrons_per_atom": 2.1, "centre_eV": -2.6, "lower_mark_eV": -6.9, "upper_mark_eV": -0.7}, "Cr 3d": {"electrons_per_atom": 5.3, "centre_eV": -2.31, "lower_mark_eV": -5.1, "upper_mark_eV": -0.7}, "Si 3p": {"electrons_per_atom": 2.9, "centre_eV": -3.97, "lower_mark_eV": -7.8, "upper_mark_eV": -1.8}}, "states_at_the_fermi_level_per_eV_per_atom": 0.51, "mean_states_per_eV_per_atom_in_ranges_from_the_fermi_level": {"−1.5 to 0 eV": 0.53, "−0.3 to 0 eV": 0.28, "0 to 0.3 eV": 0.64, "0 to 1.5 eV": 0.8}, "shares_at_the_fermi_level_percent": {"Cr 3d": 68, "Sc 3d": 15, "Si 3p": 11, "the rest": 6}, "states_at_the_fermi_level_per_eV_per_atom_of_its_element": {"Sc 3d": 0.43, "Cr 3d": 0.95, "Si 3p": 0.12}}, "structure": {"cell": {"a": 7.591, "b": 16.163, "c": 4.931}, "sites": [["Sc", "8j", 0.12, 0.1417, 0], ["Cr", "8g", 0, 0.309, 0.25], ["Cr", "8j", 0.2448, 0.4382, 0], ["Si", "4a", 0, 0, 0.25], ["Si", "8j", 0.0773, 0.5632, 0], ["Si", "8j", 0.2043, 0.7905, 0]], "relaxed_in": "r²SCAN", "starting_structure": "a calculated one from the Materials Project"}, "ground_state": {"method": "r²SCAN", "program": "our DFT code", "energy_above_hull_meV_per_atom": 3, "magnetic_order": "antiferromagnetic"}, "notes_on_the_results": {"notes": ["Within 1.5 eV of the Fermi level the density of states, per eV and atom and averaged over about 0.1 eV, is highest (0.88) at +1.35 eV. Within 1.5 eV of the Fermi level it is lowest (0.15) at −0.30 eV.", "The remaining notes are on the crystal's structure and ground state.", "In its magnetic order, a distortion shifts atoms by up to 0.01 Å, which is averaged out in the structure that is given."]}, "run_times": {"this_property": ["Our DFT code, r²SCAN single point with density of states (22 atoms, 8×8×8 k-mesh, 14×14×14 k-mesh for the density of states, spin-polarised): 13 min on 16 vCPUs (AMD EPYC)."]}}